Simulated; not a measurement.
{"formula": "Ti3FePd2Al3", "space_group": "P-62m", "property": "Bader charges", "method": {"name": "r²SCAN, with Bader's analysis of the density", "program": "our DFT code", "known_error": "In our tests on over 100 crystals, our DFT code's and VASP's mean charges of an element differed by 0.01 e in the median, and by about 0.3 e at most, in perchlorates, where our DFT code's match a calculation with all the electrons."}, "notes": ["A Bader charge is not an oxidation state: in a salt it's usually smaller, and in an alloy it also counts how the atoms share the space.", "Our own script averages the atoms' charges, and gives any maximum of the density on a bond between two like atoms of a non-metal or metalloid to those atoms.", "Electrons between the atoms, as in an electride, count as an atom's unless the density has a maximum there.", "The remaining notes are on the crystal's structure and ground state.", "r²SCAN puts the magnetic metals Cr, Fe and Co too low in energy beside many of their compounds, so one that has been made can seem unstable, most of all where that element is among its competing phases.", "r²SCAN can give a metal moments that are too large, or that the real one lacks, and can choose the wrong order."], "structure": {"cell": {"a": 7.313, "c": 2.914}, "sites": [["Ti", "3f", 0.2598, 0, 0], ["Fe", "1b", 0, 0, 0.5], ["Pd", "2c", "1/3", "2/3", 0], ["Al", "3g", 0.6169, 0, 0.5]], "relaxed_in": "r²SCAN", "starting_structure": "a calculated one from the Alexandria database"}, "values": {"mean_charges_e": {"Ti": 1.17, "Fe": -1.97, "Pd": -1.98, "Al": 0.81}, "mean_basin_volumes_Å3": {"Ti": 11.0, "Fe": 18.7, "Pd": 23.9, "Al": 11.8}}, "ground_state": {"method": "r²SCAN", "program": "our DFT code", "energy_above_hull_meV_per_atom": 53, "magnetic_order": "ferrimagnetic"}, "run_times": {"this_property": ["Our DFT code, r²SCAN single point with Bader charges (9 atoms, 833 k-points, spin-polarised): 2.7 min on 4 vCPUs (AMD EPYC)."]}}